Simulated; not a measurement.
{"reaction": "SnH3Et → SnH4 + C2H4", "what": "β-Hydride elimination from Et in ethyltrihydridotin, in the gas", "ligands": {"Et": "ethyl"}, "about": "Each species is calculated as one uncharged molecule in vacuum, in its lowest form found, whatever its form in a real solid, liquid or vapour. Molecules are chosen to fill series, and some have never been made.", "series": ["β-Hydride elimination from Et in MH3Et, in the gas", "β-Hydride elimination from X in SnH3X, in the gas", "β-Hydride elimination from Et in SnEtZ3, in the gas"], "method": {"program": "The DFT code, in Gaussian basis sets, with all electrons and scalar relativity (X2C).", "structures": "Shapes, conformers and spins were searched with the learned potential OrbMol-v2. The lowest few of each spin were then relaxed in PBE0-D3(BJ), which also gave the harmonic vibrations. That used x2c-TZVPPall on C and H, and the energies' basis on other atoms.", "energies": "Single points on those structures, each with a search for lower electronic states, in x2c-TZVPPall (quadruple zeta from K on) with added diffuse functions, and with no counterpoise correction. Open shells are unrestricted, and so is a singlet where that lowers it. Each species has the spin that is lowest in ωB97M-V, which is the main method. ωB97M(2) is a double hybrid.", "CCSD(T)": "On restricted Hartree–Fock orbitals, in x2c-TZVPPall, plus MP2's change on going to x2c-QZVPPall with added diffuse functions. Hf to Hg instead have cc-pwCVTZ-PP and cc-pwCVQZ-PP, with core potentials. The valence is correlated, with any shells just under it, and the rest is frozen. It isn't extrapolated to a complete basis.", "thermal_terms": "An ideal gas at 1 bar, of rigid rotors with PBE0-D3(BJ)'s unscaled harmonic vibrations. The entropy of modes under about 100 cm⁻¹ is damped by Grimme's formula. Only one conformer counts, so entropies and free energies of floppy molecules are rough. All the methods share these terms, and the spin–orbit shift.", "charges_and_bond_orders": "Intrinsic charges and spin populations come from the DFT code's own form of intrinsic atomic orbitals, and bond orders are Wiberg–Mayer indices in similar orbitals.", "spin_orbit_coupling": "Its shift is that of self-consistent two-component PBE0, in a triple-zeta basis with spin–orbit core potentials on heavy atoms. A light degenerate radical has its first-order lowering instead, and a free F, Cl or Br atom has its hydride's shift plus that lowering (an atom's from the DFT code's built-in PBE atom)."}, "check_against_measurements": "This kind of step is unchecked, as the check had no such case. On 16 measured enthalpies of reductive elimination (of H2, CH4, SiH4 or a halogen, mostly from groups 13 and 14), ωB97M-V is off by a mean of 11 kJ/mol (3.7%), and passes the marks that were set beforehand.", "check_of_the_search": "Of 139 random reactions that were searched again, with 2.5 times the effort and other random starts, 0 of 263 species and 2 of 32 saddles came out over 4 kJ/mol lower. The largest fall in a barrier was 41 kJ/mol (13%). The reaction enthalpies moved by a mean of 0.1 kJ/mol (0.04%). That leaves out 1 whose repeat hadn't ended.", "products_less_reactants": {"enthalpy_at_298_K_kJ_per_mol": {"ωB97M-V": 103.4, "PBE0-D3(BJ)": 117.1, "r²SCAN-D4": 108.3, "ωB97M(2)": 106.0, "CCSD(T)": 102.6}, "agreement": "The 5 values agree on its sign. They span 15 kJ/mol, or 14% of ωB97M-V's.", "its_parts_kJ_per_mol": {"ωB97M-V electronic energy": 120.6, "spin–orbit shift": 0.0, "PBE0-D3(BJ) zero-point energy": -20.5, "heating to 298 K": 3.3}, "PBE0-D3(BJ)_entropy_at_298_K_J_per_mol_K": 123, "ωB97M-V_Gibbs_energy_at_1_bar_kJ_per_mol": {"298 K": 67, "500 K": 41, "700 K": 16}, "D3(BJ)_dispersion's_part_of_PBE0's_value_kJ_per_mol": 7.5}, "barrier": {"path": "One step, in the reactant's spin, in which a hydrogen moves from the ligand's β carbon to the centre, through a four-membered ring. No other mechanism was searched, and one may be faster.", "search": "It's the lowest found in 16 tries with the learned potential OrbMol-v2, refined in PBE0-D3(BJ). It was followed downhill to both sides in PBE0-D3(BJ) too.", "check_against_measurements": "This reaction counts as unchecked, as the check had too few cases like it. A check on 9 measured activation energies (of β-hydride elimination from alkyls of B, Al and Ga, and of the decay of SiH4, Si2H6 and GeH4) missed its marks, as only 5 gave a saddle in PBE0. With ωB97M-V added for such saddles, 9 of the same cases give one, and ωB97M-V is off by a mean of 10 kJ/mol (6.3%), and most on Si2H6, whose saddle lies under its products. Its changes between like molecules are 83% off, and too few are clear for a verdict.", "from_the_separate_reactants_to_the_saddle_without_tunnelling": {"enthalpy_at_298_K_kJ_per_mol": {"ωB97M-V": 350.7, "PBE0-D3(BJ)": 342.0, "r²SCAN-D4": 330.3, "ωB97M(2)": 358.5, "CCSD(T)": 354.5}, "agreement": "The 5 values agree on its sign. They span 28 kJ/mol, or 8% of ωB97M-V's.", "its_parts_kJ_per_mol": {"ωB97M-V electronic energy": 370.3, "spin–orbit shift": 0.2, "PBE0-D3(BJ) zero-point energy": -19.1, "heating to 298 K": -0.7}, "PBE0-D3(BJ)_entropy_at_298_K_J_per_mol_K": -6, "ωB97M-V_Gibbs_energy_at_1_bar_kJ_per_mol": {"298 K": 352, "500 K": 353, "700 K": 354}, "D3(BJ)_dispersion's_part_of_PBE0's_value_kJ_per_mol": -1.0}, "saddle_in_PBE0-D3(BJ)": {"imaginary_wavenumber_cm⁻¹": 1102, "breaking": [{"bond": "C–H", "length_Å": 1.762, "order": 0.24}, {"bond": "Sn–C", "length_Å": 2.471, "order": 0.29}], "forming": [{"bond": "Sn–H", "length_Å": 1.925, "order": 0.38}], "moving_hydrogen's_intrinsic_charge_e": -0.25, "centre's_intrinsic_charge_e": 0.83, "atoms_Å": "Sn 0.000 0.000 0.000; H -1.235 -1.055 0.578; H 1.421 -0.585 0.880; H 0.593 0.078 -1.618; C -0.777 2.399 0.592; C 0.337 2.048 1.341; H -0.679 3.043 -0.273; H -1.400 1.204 -0.544; H -1.767 2.370 1.030; H 0.226 1.656 2.343; H 1.329 2.338 1.021"}}, "rates": {"method": "Transition-state theory for this one path, with no tunnelling or recrossing. It's capped where the step or its reverse would outrun the collisions of hard spheres 5 Å across. It's the forward rate alone, in the high-pressure limit, so a small molecule at a reactor's pressure can be far slower, and a surface far faster. The rates aren't checked against measurements, and an error of 10 kJ/mol changes one 8-fold at 300 °C. The methods share their entropies, whose error can be tenfold too, and isn't in the spread.", "200 °C": {"log10_of_the_rate_per_s": {"ωB97M-V": -26.0, "PBE0-D3(BJ)": -25.0, "r²SCAN-D4": -23.7, "ωB97M(2)": -26.8, "CCSD(T)": -26.4}, "spread_across_methods_in_powers_of_ten": 3.1, "in_ωB97M-V": {"set_by": "the saddle", "ΔH_kJ_per_mol": 351, "log10_of_the_prefactor_of_exp(−ΔH/RT)_per_s": 12.7}}, "300 °C": {"log10_of_the_rate_per_s": {"ωB97M-V": -19.1, "PBE0-D3(BJ)": -18.3, "r²SCAN-D4": -17.3, "ωB97M(2)": -19.8, "CCSD(T)": -19.5}, "spread_across_methods_in_powers_of_ten": 2.6, "in_ωB97M-V": {"set_by": "the saddle", "ΔH_kJ_per_mol": 351, "log10_of_the_prefactor_of_exp(−ΔH/RT)_per_s": 12.9}}, "400 °C": {"log10_of_the_rate_per_s": {"ωB97M-V": -14.3, "PBE0-D3(BJ)": -13.6, "r²SCAN-D4": -12.7, "ωB97M(2)": -14.9, "CCSD(T)": -14.6}, "spread_across_methods_in_powers_of_ten": 2.2, "in_ωB97M-V": {"set_by": "the saddle", "ΔH_kJ_per_mol": 351, "log10_of_the_prefactor_of_exp(−ΔH/RT)_per_s": 13.0}}}, "species": [{"species": "SnH3Et", "name": "ethyltrihydridotin", "formula": "C2H8Sn", "spin": "singlet", "starts_relaxed": {"by the learned potential": 16, "by DFT, until clearly higher": 2}, "in_PBE0-D3(BJ)": {"bonds_to_the_centre": [{"ligand": "H", "count": 3, "distances_Å": {"Sn–H": 1.713}, "bond_order": 0.95, "relaxed_force_constant_N_per_m": 215, "ligand's_intrinsic_charge_e": -0.15}, {"ligand": "Et", "count": 1, "distances_Å": {"Sn–C": 2.151}, "bond_order": 0.91, "relaxed_force_constant_N_per_m": 208, "ligand's_intrinsic_charge_e": -0.24}], "angles_degrees": {"C–Sn–H": [110, 111], "H–Sn–H": [109]}, "centre's_charge_e": {"intrinsic": 0.68, "Bader": 1.42}, "dipole_moment_D": 0.97, "highest_filled_level_eV": -7.82, "orbital_gap_eV": 7.56, "zero_point_energy_kJ_per_mol": 222.7, "entropy_at_298_K_J_per_mol_K": 325, "strongest_harmonic_infrared_bands_[cm⁻¹,km/mol]": [[686, 203], [694, 60], [726, 70], [1925, 489], [3036, 38]], "atoms_Å": "Sn 0.000 0.000 0.000; H -1.431 -0.792 0.509; H 1.352 -0.807 0.671; H 0.090 -0.087 -1.708; C -1.224 2.828 0.002; C -0.060 2.061 0.612; H -1.235 3.870 0.335; H -1.173 2.836 -1.089; H -2.185 2.389 0.278; H -0.110 2.073 1.703; H 0.896 2.511 0.335"}}, {"species": "SnH4", "name": "tin tetrahydride", "formula": "H4Sn", "spin": "singlet", "starts_relaxed": {"by the learned potential": 16, "by DFT, until clearly higher": 3}, "in_PBE0-D3(BJ)": {"bonds_to_the_centre": [{"ligand": "H", "count": 4, "distances_Å": {"Sn–H": 1.706}, "bond_order": 0.96, "relaxed_force_constant_N_per_m": 222, "ligand's_intrinsic_charge_e": -0.14}], "angles_degrees": {"H–Sn–H": [109, 110]}, "centre's_charge_e": {"intrinsic": 0.55, "Bader": 1.38}, "dipole_moment_D": 0.0, "highest_filled_level_eV": -9.16, "orbital_gap_eV": 8.84, "zero_point_energy_kJ_per_mol": 68.0, "entropy_at_298_K_J_per_mol_K": 229, "strongest_harmonic_infrared_bands_[cm⁻¹,km/mol]": [[682, 427], [1955, 525]], "atoms_Å": "Sn 0.000 0.000 0.000; H 1.240 -0.938 -0.701; H 0.524 1.616 0.150; H -0.377 -0.620 1.543; H -1.387 -0.060 -0.990"}}, {"species": "C2H4", "name": "ethylene", "formula": "C2H4", "smiles": "C=C", "spin": "singlet"}], "run_times": ["search over shapes, conformers and spins, with the learned potential OrbMol-v2, 3 runs (5 to 11 atoms): 14 to 33 s each on 4 vCPUs (AMD EPYC).", "PBE0-D3(BJ) relaxations and vibrations, in the DFT code, 3 runs (5 to 11 atoms): 10 to 149 s each on 4 vCPUs (AMD EPYC).", "single points in four functionals, with PBE0's charges and bond orders, in the DFT code, 4 runs (5 to 11 atoms): 17 to 103 s each on 4 vCPUs (AMD EPYC).", "PBE0 single points without and with spin–orbit coupling, in the DFT code, 4 runs (5 to 11 atoms): 3 to 10 s each on 4 vCPUs (AMD EPYC).", "CCSD(T) in a triple-zeta basis, and MP2 in a quadruple-zeta one, in the DFT code, 2 runs (11 atoms): 36 to 38 s each on 8 vCPUs (AMD EPYC).", "CCSD(T) in a triple-zeta basis, and MP2 in a quadruple-zeta one, in the DFT code, 2 runs (5 to 6 atoms): 5 to 11 s each on 4 vCPUs (AMD EPYC).", "search for the saddle point, with the learned potential OrbMol-v2 (11 atoms): 153 s on 4 vCPUs (AMD EPYC).", "PBE0-D3(BJ) saddle search and vibrations, in the DFT code (11 atoms): 158 s on 4 vCPUs (AMD EPYC)."]}